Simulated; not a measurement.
{"formula": "SrCd2Sb2", "space_group": "P-3m1", "property": "relaxed structure and ground state", "method": {"name": "SCAN", "program": "VASP 6.6.1", "in_general": "The crystal is relaxed with density functional theory in VASP, a plane-wave PAW code, using SCAN, a meta-GGA functional, with spin. DFT starts from a learned potential's guess (PET-MAD or PET-OMat) where that lies near the starting structure, and from the starting structure too where the guess goes far. A few collinear magnetic orders are tried wherever a moment survives, and the relaxation keeps the starting symmetry unless such an order lowers it. All this is at 0 K, for perfectly ordered crystals, without zero-point energy, spin–orbit coupling, a Hubbard U or long-range dispersion forces. VASP gives the energies, forces and stresses, and our own optimiser moves the atoms and the cell, with the stress corrected for the finite cutoff."}, "values": {"volume_Å3_per_atom": 30.06, "density_g_per_cm3": 6.14, "formation_energy_eV_per_atom": -0.58, "band_gap_eV": 0.0, "magnetic_order": "none"}, "structure": {"cell": {"a": 4.713, "c": 7.812}, "sites": [["Sr", "1a", 0, 0, 0], ["Cd", "2d", "1/3", "2/3", 0.3679], ["Sb", "2d", "1/3", "2/3", 0.7471]], "relaxed_in": "SCAN", "starting_structure": "a measured one from the Crystallography Open Database", "before_relaxation": {"space_group": "P-3m1", "cell": {"a": 4.709, "c": 7.822}, "sites": [["Sr", "1a", 0, 0, 0], ["Cd", "2d", "1/3", "2/3", 0.3692], ["Sb", "2d", "1/3", "2/3", 0.7492]]}}, "measured": ["Measured at an unlisted temperature: a = 4.709 Å and c = 7.822 Å (Zeitschrift für Naturforschung B 33, 382, 1978; COD 7221362). The relaxed volume is the same. In the measured cell, the relaxed fractional coordinates put every atom within 0.02 Å of its measured place."], "notes_on_the_results": {"notes": ["Relaxed SrCd₂Sb₂: space group P-3m1, 5 atoms in the primitive cell, 30.06 Å³ per atom, 6.14 g/cm³", "Neighbours: Sr has 6 Sb at 3.36 Å and 6 Cd at 3.96 Å. Cd has 4 Sb (3 at 2.87 and 1 at 2.96 Å), 3 Cd at 3.42 Å and 3 Sr at 3.96 Å. Sb has 4 Cd (3 at 2.87 and 1 at 2.96 Å) and 3 Sr at 3.36 Å.", "Formation energy: −0.580 eV per atom, from fcc Sr (space group Fm-3m, ferromagnetic in SCAN, unlike the real metal), hcp Cd (space group P6_3/mmc) and rhombohedral Sb (space group R-3m).", "Magnetism: no moments. No lower state came from starting with parallel spins.", "Band gap (SCAN): none, or under 0.05 eV, as the valence and conduction bands touch or nearly do. They are at most 0.02 eV apart, and the search goes no further. The density of states at the Fermi level, averaged over about 0.1 eV, is under 0.02 per eV per atom."]}, "run_times": {"this_calculation": ["VASP, SCAN single point, 4 runs (5 atoms): from 2.0 min (36 k-points, spin-polarised, light settings) to 5.1 min (196 k-points, spin-polarised, light settings) on 4 vCPUs (AMD EPYC), summing to 15 min.", "The learned potential PET-OMat, finite-difference Hessian to precondition DFT's relaxation, 2 runs (5 atoms): 9 s each on 4 vCPUs.", "VASP, SCAN relaxation (5 atoms, 75 k-points, 4 steps): 6.6 min on 4 vCPUs (AMD EPYC).", "VASP, SCAN relaxation (5 atoms, 196 k-points, 3 steps): 4.3 min on 16 vCPUs (AMD EPYC).", "VASP, SCAN single point with band energies (5 atoms, 375 k-points, bands at 485 k-points): 10 min on 16 vCPUs (AMD EPYC).", "Together these used 5.4 vCPU-hours."]}}